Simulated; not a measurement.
{"formula": "SrLaNi4", "space_group": "F-43m", "property": "orbital make-up of the electronic states", "method": {"name": "r²SCAN, with Löwdin's projections of the states", "program": "our DFT code", "known_error": "In our tests on 61 crystals, our DFT code and VASP agreed within 0.05 eV on a centre and 1 point on a share nine times in ten, but another choice of orbitals often changes a share by 10 to 60% of itself, and typically moves a centre by 0.1 eV, or by 0.3 for an early metal's d and 0.7 for a metal's p."}, "notes": ["Our DFT code projects the states on free atoms' orbitals, made orthogonal by Löwdin's method, and our own script averages over energy, so counts and shares are approximate.", "A shell's centre is the mean energy of the middle 80% of its filled states, over all its element's atoms, and its marks are the means around their 10% and 90% points. Its count includes its share of the bonds, so a formally empty shell has one too.", "Energies are from the Fermi level, and states are counted down to −12 eV, or −17 for La 5d. A shell may have gaps between its marks, so its centre is a mean and needn't be a level. Weight in a distant band can pull a mark far out, and the centre too.", "Densities of states are of both spins, and are converged to about 5%, except beside narrow peaks and in dips. Those at the Fermi level are averaged over about 0.1 eV, so beside a steep edge they take in its tail.", "The rest of the states lies in shells that aren't named, such as most elements' outer s, or in no orbital, as between the atoms. Most metals' empty p shells aren't projected on, so their neighbours' counts and shares take in part of that weight.", "The empty d shell of Sr is projected on for the shares, and not for the counts.", "The d shells of Sr and La are wide enough to take in part of the neighbours' states, so their weight in the filled states and at the Fermi level can be too high.", "The f shell of La is empty in the free atom, so its count is mixed in from other states, and its weight in the filled states and at the Fermi level depends much on the projection."], "values": {"filled_shells": {"La 5d": {"electrons_per_atom": 2.8, "centre_eV": -2.49, "lower_mark_eV": -4.4, "upper_mark_eV": -0.6}, "La 4f": {"electrons_per_atom": 0.3, "centre_eV": -1.71, "lower_mark_eV": -3.0, "upper_mark_eV": -0.6}, "Ni 3d": {"electrons_per_atom": 8.9, "centre_eV": -1.68, "lower_mark_eV": -2.7, "upper_mark_eV": -0.7}}, "states_at_the_fermi_level_per_eV_per_atom": 0.87, "mean_states_per_eV_per_atom_in_ranges_from_the_fermi_level": {"−1.5 to 0 eV": 1.9, "−0.3 to 0 eV": 0.93, "0 to 0.3 eV": 0.51, "0 to 1.5 eV": 0.72}, "shares_at_the_fermi_level_percent": {"Ni 3d": 60, "La 5d": 11, "Sr 4d": 5, "La 4f": 1, "the rest": 23}, "states_at_the_fermi_level_per_eV_per_atom_of_its_element": {"Sr 4d": 0.28, "La 5d": 0.55, "La 4f": 0.053, "Ni 3d": 0.77}}, "structure": {"cell": {"a": 7.318}, "sites": [["Sr", "4a", 0, 0, 0], ["La", "4c", 0.25, 0.25, 0.25], ["Ni", "16e", 0.6248, 0.6248, 0.6248]], "relaxed_in": "r²SCAN", "starting_structure": "a calculated one from the Alexandria database"}, "ground_state": {"method": "r²SCAN", "program": "our DFT code", "energy_above_hull_meV_per_atom": 124, "magnetic_order": "none"}, "notes_on_the_results": {"notes": ["Within 1.5 eV of the Fermi level the density of states, per eV and atom and averaged over about 0.1 eV, is highest (4.49) at −1.05 eV. It stays above half of that from −1.23 to −0.78 eV. Within 1.5 eV of the Fermi level it is lowest (0.25) at +0.50 eV."]}, "run_times": {"this_property": ["Our DFT code, r²SCAN single point with density of states, 2 runs (6 atoms, 9×9×9 k-mesh, 16×16×16 k-mesh for the density of states): 28 to 49 s each on 4 vCPUs.", "Of these, the runs added for the analysis of the shells (methods run: r²SCAN) used 3.3 vCPU-minutes.", "Of these, the runs added for the analysis of the Fermi level (methods run: r²SCAN) used 1.9 vCPU-minutes.", "A calculation may also rest on runs that weren't added for it."]}}